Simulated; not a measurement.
{"material": "Pd₂Ge on 3C-SiC(110)", "family": "contacts to silicon carbide", "design": {"semiconductor": "3C-SiC", "face": "(110)", "contact": "Pd2Ge"}, "name": "Pd₂Ge on 3C-SiC(110)", "semiconductor": "3C-SiC", "semiconductor_face": "(110)", "contact": "Pd2Ge", "contact_structure": "Fe₂P type", "contact_space_group": "P-62m", "spin": "none, so any magnetic order is left out", "terminating_element": null, "segregated_element": null, "method": "Periodic cells of alternating semiconductor and contact, each with two interfaces and its own orientation of the contact, which takes the strain. The learned potential PET-MAD chose each cell's endings and arrangement. Our DFT code then relaxed all but the semiconductor's middle in r²SCAN (PAW, 480 eV). A barrier joins r²SCAN's Fermi level to the bulk's HSE06 band edges through the electrostatic potential in that middle, with spin–orbit coupling in the valence edge. It and the interface energy are means of the cell's two interfaces. The interface energy is against the bulk semiconductor and the strained contact, whose strain energy is the learned potential's, at the chemical potentials given, which are in the middle of any range that is left free, and against the pure element for any added atoms. That with no reservoir has each cell at the potentials that favour it least, of those that the two crystals allow. A relaxation has settled once its forces are under 0.12 eV/Å and the next step promises under 0.03 eV, or once they are under 0.35 eV/Å and two steps have gained under 0.03 eV.", "check_against_measurements": {"summary": "This method failed its comparison with measurements on such contacts. Against 8 published barriers of cleanly laid or reacted contacts on bare 6H-SiC, it was 0.39 eV off (root mean square), and 0.18 eV too high on average. Seven more, on oxygen-covered 3C-SiC, were 0.71 eV too low. Over all 15, the difference between two contacts was 0.51 eV off, which is worse than the 0.41 eV of predicting none, and had the right sign in only 12 of 23 pairs that differ by 0.2 eV or more. Most compounds, and interface energies, are unchecked. The calculated gaps are 0.11 to 0.14 eV under the measured ones in Hara's thesis (Kyoto University). So these values are this method's, and aren't known to be a real contact's.", "properties": {}}, "notes": ["every interface is clean and at 0 K; the search lets the outer 3 to 4 Å of each crystal mix, which for a reactive metal can take up most or all of the contact, as that may be only 11 Å thick", "the search is short and can miss the lowest arrangement, and the barriers have no image lowering or band bending", "the k-mesh is shifted to leave out the zone's centre, so states at a band's very edge aren't sampled; a negative barrier means that the Fermi level lies in the band, and its size is rough", "VASP supplied the band edges' small steps from the k-mesh to the true extrema, and the spin–orbit shift"], "electron_barrier_eV": 0.61, "hole_barrier_eV": 1.61, "hse06_band_gap_eV": 2.22, "interface_energy_J_per_m2": 2.15, "interface_energy_with_no_reservoir_J_per_m2": 2.37, "values_are": "means over the cells", "cells_without_a_result": 0, "barrier_standard_error_eV": 0.19, "barrier_standard_error_is": "from the 0.27 eV by which such a contact's cells usually scatter", "chemical_potentials_against_the_elements_eV": {"Si": -0.36, "C": -0.36, "Pd": -0.4, "Ge": -0.8}, "cells": [{"contact_face": "(10-10)", "contact_strains_percent": [0.1, -4.6], "area_angstrom2": 67.0, "formula": "C71Ge24Pd48Si76", "electron_barrier_eV": 0.51, "hole_barrier_eV": 1.72, "interface_energy_J_per_m2": 2.08, "rough_electron_barriers_at_the_semiconductors_upper_and_lower_faces_from_the_field_in_its_middle_eV": [0.44, 0.57], "k_mesh": [4, 4, 1], "largest_force_eV_per_angstrom": 0.093, "relaxation_settled": true, "thickest_mixed_layer_angstrom": 0.8, "contact_atoms": 72, "contact_atoms_over_3.6_angstrom_from_the_semiconductors": 52, "structure_from_the_learned_potential": {"lattice_angstrom": [[-6.157, 4.354, 0.0], [-3.079, -8.707, 0.0], [-2.929, -1.825, 39.698]], "species": ["Pd", "Pd", "Pd", "Ge", "Ge", "Pd", "Pd", "Pd", "Ge", "Pd", "Ge", "Pd", "Pd", "Ge", "Ge", "Pd", "Pd", "Pd", "Si", "C", "Si", "Si", "C", "Si", "Si", "C", "Si", "Si", "Si", "C", "C", "Si", "C", "C", "Si", "C", "C", "C", "Si", "C", "C", "Si", "Si", "Si", "C", "Si", "Si", "C", "Si", "C", "Si", "C", "Si", "C", "Si", "C", "Si", "C", "Si", "C", "Si", "C", "Si", "C", "Si", "C", "Si", "C", "Si", "C", "Si", "C", "Si", "C", "Si", "C", "Si", "C", "Si", "C", "Si", "C", "Si", "C", "Si", "C", "Si", "C", "Si", "C", "Si", "C", "Si", "C", "Si", "C", "Si", "C", "Si", "C", "Si", "C", "Si", "C", "Si", "C", "Si", "C", "Si", "C", "Si", "C", "Si", "C", "Si", "C", "Si", "C", "Si", "C", "Si", "C", "Si", "C", "Si", "C", "Si", "Si", "Si", "Si", "C", "C", "Si", "C", "C", "C", "Si", "C", "Si", "C", "Si", "Si", "C", "Si", "C", "C", "C", "C", "C", "Si", "Si", "C", "C", "Si", "Si", "Si", "C", "Si", "Si", "C", "Si", "C", "Si", "Si", "Pd", "Pd", "Si", "Ge", "Ge", "Pd", "Ge", "Pd", "Pd", "Pd", "Pd", "Pd", "Pd", "Pd", "Ge", "Ge", "Ge", "Pd", "Pd", "Pd", "Pd", "Pd", "Ge", "Ge", "Ge", "Pd", "Pd", "Pd", "Ge", "Ge", "Ge", "Pd", "Pd", "Pd", "Pd", "Pd", "Pd", "Pd", "Pd", "Pd", "Ge", "Ge", "Ge", "Pd", "Pd", "Pd", "Pd", "Pd", "Pd", "Ge", "Ge", "Ge", "Pd", "Pd", "Pd"], "cartesian_positions_angstrom": [[-5.692, 2.4, -14.594], [-2.971, -6.049, -14.24], [-2.964, 1.451, -14.104], [-4.282, -0.744, -13.952], [-0.722, 0.316, -14.124], [-5.473, -4.542, -13.875], [-6.69, -0.19, -13.855], [-3.027, -3.125, -13.648], [-6.938, -2.627, -13.307], [-2.468, -0.673, -12.289], [-3.609, -5.112, -12.168], [-5.779, 3.626, -12.146], [-4.877, 1.02, -12.081], [-6.42, -5.754, -11.967], [-1.185, -2.737, -11.946], [-5.106, -1.728, -11.523], [-7.635, -2.84, -10.813], [-4.599, -7.28, -10.763], [-3.22, -0.132, -10.09], [-1.484, -3.392, -10.044], [-6.07, -4.368, -9.984], [-3.109, -4.267, -9.977], [-4.636, -3.237, -9.952], [-9.178, -4.362, -9.987], [-6.108, -0.116, -9.937], [-4.652, 0.987, -9.899], [-1.518, -2.217, -8.537], [-4.62, -6.49, -8.5], [-4.618, 2.162, -8.492], [-3.052, -1.14, -8.498], [-6.153, 3.258, -8.489], [-7.713, -2.156, -8.461], [-3.09, -5.406, -8.467], [-6.186, -5.434, -8.448], [-4.619, -2.202, -8.433], [-6.154, -1.135, -8.384], [-4.621, -7.617, -6.969], [-1.527, -3.261, -6.948], [-3.075, -0.011, -6.96], [-7.712, -3.273, -6.939], [-4.613, 1.084, -6.936], [-3.087, -8.708, -6.938], [-6.16, -4.348, -6.912], [-3.075, -4.344, -6.91], [-4.616, -3.274, -6.896], [-6.154, -0.002, -6.902], [-4.616, -2.174, -5.376], [-6.159, -5.446, -5.388], [-4.616, 2.172, -5.39], [-6.159, -1.091, -5.375], [-1.54, -2.175, -5.396], [-3.077, -5.447, -5.389], [-4.619, -6.533, -5.397], [-3.076, -1.083, -5.402], [-7.698, -2.177, -5.386], [-6.158, 3.266, -5.399], [-3.079, 0.0, -3.848], [-4.618, -3.265, -3.848], [-6.157, -4.354, -3.848], [-4.618, 1.088, -3.848], [0.0, 0.0, -3.848], [-1.539, -3.265, -3.848], [-3.079, -4.354, -3.848], [-1.539, 1.088, -3.848], [-6.157, 0.0, -3.848], [-7.696, -3.265, -3.848], [-4.618, -6.531, -2.309], [-3.079, -1.088, -2.309], [-4.618, -2.177, -2.309], [-6.157, -5.442, -2.309], [-7.696, -2.177, -2.309], [-6.157, 3.265, -2.309], [-1.539, -2.177, -2.309], [-3.079, -5.442, -2.309], [-4.618, 2.177, -2.309], [-6.157, -1.088, -2.309], [-3.079, -4.354, -0.77], [-1.539, 1.088, -0.77], [-3.079, 0.0, -0.77], [-4.618, -3.265, -0.77], [-6.157, 0.0, -0.77], [-7.696, -3.265, -0.77], [0.0, 0.0, -0.77], [-1.539, -3.265, -0.77], [-6.157, -4.354, -0.77], [-4.618, 1.088, -0.77], [-1.539, -2.177, 0.77], [-3.079, -5.442, 0.77], [-4.618, -6.531, 0.77], [-3.079, -1.088, 0.77], [-4.618, 2.177, 0.77], [-6.157, -1.088, 0.77], [-7.696, -2.177, 0.77], [-6.157, 3.265, 0.77], [-4.618, -2.177, 0.77], [-6.157, -5.442, 0.77], [0.0, 0.0, 2.309], [-1.539, -3.265, 2.309], [-3.079, -4.354, 2.309], [-1.539, 1.088, 2.309], [-6.157, -4.354, 2.309], [-4.618, 1.088, 2.309], [-6.157, 0.0, 2.309], [-7.696, -3.265, 2.309], [-3.079, 0.0, 2.309], [-4.618, -3.265, 2.309], [-7.696, -2.177, 3.848], [-6.157, 3.265, 3.848], [-1.539, -2.177, 3.848], [-3.079, -5.442, 3.848], [-4.618, -2.177, 3.848], [-6.157, -5.442, 3.848], [-4.618, 2.177, 3.848], [-6.157, -1.088, 3.848], [-4.618, -6.531, 3.848], [-3.079, -1.088, 3.848], [-6.156, -0.002, 5.388], [-7.699, -3.265, 5.392], [-0.002, -0.001, 5.384], [-1.539, -3.268, 5.398], [-3.078, -0.003, 5.384], [-4.619, -3.267, 5.396], [-6.159, -4.352, 5.387], [-4.616, 1.085, 5.386], [-3.079, -4.354, 5.39], [-1.54, 1.088, 5.39], [-4.616, 2.172, 6.92], [-4.618, -6.529, 6.925], [-7.697, -2.177, 6.93], [-4.62, -2.178, 6.935], [-6.156, 3.258, 6.922], [-3.078, -1.098, 6.923], [-1.538, -2.183, 6.94], [-6.158, -5.441, 6.931], [-6.158, -1.09, 6.934], [-3.08, -5.437, 6.942], [-3.077, -0.009, 8.448], [-4.614, 1.082, 8.457], [-9.234, -4.362, 8.45], [-4.615, -7.629, 8.461], [-6.155, 0.002, 8.468], [-6.158, -4.352, 8.467], [-7.697, -3.265, 8.477], [-3.083, -4.35, 8.485], [-4.622, -3.266, 8.498], [-1.541, -3.277, 8.506], [-3.064, -1.112, 9.977], [-6.145, 3.249, 9.979], [-6.14, -5.471, 9.995], [-4.609, 2.166, 10.001], [-4.622, -6.562, 10.002], [-6.184, -1.078, 10.017], [-3.092, -5.466, 10.017], [-4.625, -2.154, 10.03], [-7.695, -2.184, 10.027], [-1.528, -2.181, 10.055], [-4.56, 1.056, 11.452], [-3.098, -0.022, 11.49], [-9.223, -4.367, 11.488], [-7.705, -3.319, 11.501], [-6.206, -4.401, 11.507], [-1.54, 1.02, 11.522], [-6.061, 0.027, 11.542], [-3.125, -4.518, 11.607], [-4.612, -2.904, 12.304], [-1.624, -2.983, 12.406], [-4.782, -6.789, 13.146], [-7.363, -2.691, 13.42], [-6.094, 3.074, 13.5], [-4.17, 1.473, 13.588], [-3.484, -1.104, 13.706], [-2.993, -5.398, 13.754], [-6.106, -0.638, 13.783], [-5.915, -4.864, 13.845], [-8.277, -4.136, 15.247], [-4.898, -2.663, 15.261], [-1.648, -1.368, 15.284], [-4.657, -7.203, 15.467], [-6.805, 0.786, 15.724], [-3.93, 2.513, 15.869], [-3.943, -4.775, 15.949], [-4.26, -0.037, 16.025], [-7.644, -1.563, 16.161], [-6.081, -4.293, 17.397], [-5.936, 2.781, 17.41], [-2.762, -3.036, 17.377], [-5.135, -1.962, 17.658], [-8.518, -3.47, 17.722], [-2.146, -0.533, 17.664], [-6.376, 0.096, 18.074], [-3.566, -5.741, 18.127], [-3.236, 1.633, 18.075], [-2.194, -4.262, 19.645], [-5.361, -5.636, 19.82], [-5.279, 1.589, 19.694], [-7.161, -2.113, 19.627], [-4.119, -7.924, 19.837], [-4.042, -0.614, 19.66], [-4.516, -3.336, 19.713], [-7.687, -4.798, 19.71], [-1.524, -1.948, 19.717], [-6.441, 0.089, 21.309], [-3.366, -5.597, 21.323], [-3.428, 1.541, 21.388], [-5.28, -2.048, 21.714], [-8.31, -3.374, 21.714], [-2.198, -0.62, 21.734], [-2.838, -2.996, 22.219], [-5.986, -4.463, 22.02], [-5.938, 2.841, 21.979], [-7.594, -1.49, 23.396], [-4.313, -7.449, 23.198], [-4.254, -0.329, 23.283], [-6.584, 0.935, 23.626], [-4.034, -5.041, 23.714], [-3.75, 2.388, 23.712], [-1.502, -1.298, 24.238], [-5.176, -2.881, 24.192], [-8.061, -4.205, 24.12]]}, "structure_relaxed_in_r2scan": {"lattice_angstrom": [[-6.157, 4.354, 0.0], [-3.079, -8.707, 0.0], [-2.881, -1.843, 39.712]], "species": ["Pd", "Pd", "Pd", "Ge", "Ge", "Pd", "Pd", "Pd", "Ge", "Pd", "Ge", "Pd", "Pd", "Ge", "Ge", "Pd", "Pd", "Pd", "Si", "C", "Si", "Si", "C", "Si", "Si", "C", "Si", "Si", "Si", "C", "C", "Si", "C", "C", "Si", "C", "C", "C", "Si", "C", "C", "Si", "Si", "Si", "C", "Si", "Si", "C", "Si", "C", "Si", "C", "Si", "C", "Si", "C", "Si", "C", "Si", "C", "Si", "C", "Si", "C", "Si", "C", "Si", "C", "Si", "C", "Si", "C", "Si", "C", "Si", "C", "Si", "C", "Si", "C", "Si", "C", "Si", "C", "Si", "C", "Si", "C", "Si", "C", "Si", "C", "Si", "C", "Si", "C", "Si", "C", "Si", "C", "Si", "C", "Si", "C", "Si", "C", "Si", "C", "Si", "C", "Si", "C", "Si", "C", "Si", "C", "Si", "C", "Si", "C", "Si", "C", "Si", "C", "Si", "C", "Si", "Si", "Si", "Si", "C", "C", "Si", "C", "C", "C", "Si", "C", "Si", "C", "Si", "Si", "C", "Si", "C", "C", "C", "C", "C", "Si", "Si", "C", "C", "Si", "Si", "Si", "C", "Si", "Si", "C", "Si", "C", "Si", "Si", "Pd", "Pd", "Si", "Ge", "Ge", "Pd", "Ge", "Pd", "Pd", "Pd", "Pd", "Pd", "Pd", "Pd", "Ge", "Ge", "Ge", "Pd", "Pd", "Pd", "Pd", "Pd", "Ge", "Ge", "Ge", "Pd", "Pd", "Pd", "Ge", "Ge", "Ge", "Pd", "Pd", "Pd", "Pd", "Pd", "Pd", "Pd", "Pd", "Pd", "Ge", "Ge", "Ge", "Pd", "Pd", "Pd", "Pd", "Pd", "Pd", "Ge", "Ge", "Ge", "Pd", "Pd", "Pd"], "cartesian_positions_angstrom": [[-5.744, 2.422, -14.576], [-3.044, -6.026, -14.226], [-2.95, 1.503, -14.062], [-4.306, -0.74, -13.959], [-0.746, 0.329, -14.156], [-5.496, -4.464, -13.83], [-6.709, -0.188, -13.836], [-2.964, -3.095, -13.756], [-7.027, -2.599, -13.302], [-2.491, -0.694, -12.305], [-3.588, -4.91, -12.227], [-5.783, 3.66, -12.134], [-4.867, 1.032, -12.081], [-6.432, -5.722, -11.935], [-1.189, -2.721, -11.917], [-5.142, -1.807, -11.577], [-7.612, -2.871, -10.76], [-4.636, -7.328, -10.769], [-3.228, -0.154, -10.099], [-1.476, -3.398, -10.033], [-6.057, -4.389, -9.953], [-3.096, -4.28, -9.98], [-4.636, -3.246, -9.935], [-9.197, -4.352, -9.963], [-6.112, -0.162, -9.98], [-4.659, 0.964, -9.896], [-1.513, -2.228, -8.529], [-4.61, -6.51, -8.516], [-4.614, 2.153, -8.497], [-3.047, -1.141, -8.499], [-6.15, 3.254, -8.487], [-7.7, -2.16, -8.46], [-3.081, -5.412, -8.466], [-6.182, -5.446, -8.429], [-4.621, -2.197, -8.431], [-6.147, -1.132, -8.378], [-4.616, -7.619, -6.961], [-1.525, -3.264, -6.939], [-3.066, -0.009, -6.962], [-7.708, -3.274, -6.928], [-4.609, 1.083, -6.934], [-3.084, -8.71, -6.931], [-6.16, -4.352, -6.906], [-3.073, -4.342, -6.917], [-4.614, -3.273, -6.89], [-6.149, 0.0, -6.905], [-4.615, -2.172, -5.378], [-6.158, -5.447, -5.379], [-4.613, 2.171, -5.394], [-6.157, -1.09, -5.372], [-1.538, -2.176, -5.399], [-3.076, -5.444, -5.388], [-4.617, -6.533, -5.403], [-3.074, -1.084, -5.398], [-7.698, -2.177, -5.39], [-6.156, 3.262, -5.392], [-3.079, 0.0, -3.848], [-4.618, -3.265, -3.848], [-6.157, -4.354, -3.848], [-4.618, 1.088, -3.848], [0.0, 0.0, -3.848], [-1.539, -3.265, -3.848], [-3.079, -4.354, -3.848], [-1.539, 1.088, -3.848], [-6.157, 0.0, -3.848], [-7.696, -3.265, -3.848], [-4.618, -6.531, -2.309], [-3.079, -1.088, -2.309], [-4.618, -2.177, -2.309], [-6.157, -5.442, -2.309], [-7.696, -2.177, -2.309], [-6.157, 3.265, -2.309], [-1.539, -2.177, -2.309], [-3.079, -5.442, -2.309], [-4.618, 2.177, -2.309], [-6.157, -1.088, -2.309], [-3.079, -4.354, -0.77], [-1.539, 1.088, -0.77], [-3.079, 0.0, -0.77], [-4.618, -3.265, -0.77], [-6.157, 0.0, -0.77], [-7.696, -3.265, -0.77], [0.0, 0.0, -0.77], [-1.539, -3.265, -0.77], [-6.157, -4.354, -0.77], [-4.618, 1.088, -0.77], [-1.539, -2.177, 0.77], [-3.079, -5.442, 0.77], [-4.618, -6.531, 0.77], [-3.079, -1.088, 0.77], [-4.618, 2.177, 0.77], [-6.157, -1.088, 0.77], [-7.696, -2.177, 0.77], [-6.157, 3.265, 0.77], [-4.618, -2.177, 0.77], [-6.157, -5.442, 0.77], [0.0, 0.0, 2.309], [-1.539, -3.265, 2.309], [-3.079, -4.354, 2.309], [-1.539, 1.088, 2.309], [-6.157, -4.354, 2.309], [-4.618, 1.088, 2.309], [-6.157, 0.0, 2.309], [-7.696, -3.265, 2.309], [-3.079, 0.0, 2.309], [-4.618, -3.265, 2.309], [-7.696, -2.177, 3.848], [-6.157, 3.265, 3.848], [-1.539, -2.177, 3.848], [-3.079, -5.442, 3.848], [-4.618, -2.177, 3.848], [-6.157, -5.442, 3.848], [-4.618, 2.177, 3.848], [-6.157, -1.088, 3.848], [-4.618, -6.531, 3.848], [-3.079, -1.088, 3.848], [-6.155, -0.001, 5.388], [-7.699, -3.264, 5.389], [-0.002, -0.001, 5.386], [-1.537, -3.266, 5.395], [-3.077, -0.002, 5.386], [-4.618, -3.265, 5.394], [-6.159, -4.352, 5.389], [-4.615, 1.088, 5.384], [-3.077, -4.352, 5.392], [-1.539, 1.09, 5.388], [-4.617, 2.174, 6.923], [-4.617, -6.527, 6.926], [-7.697, -2.174, 6.931], [-4.619, -2.176, 6.94], [-6.156, 3.26, 6.92], [-3.078, -1.094, 6.923], [-1.54, -2.18, 6.944], [-6.157, -5.44, 6.929], [-6.157, -1.089, 6.928], [-3.08, -5.436, 6.937], [-3.076, -0.004, 8.454], [-4.617, 1.084, 8.451], [-9.232, -4.361, 8.453], [-4.613, -7.627, 8.453], [-6.163, 0.004, 8.464], [-6.155, -4.346, 8.468], [-7.698, -3.262, 8.469], [-3.083, -4.343, 8.482], [-4.622, -3.258, 8.494], [-1.542, -3.271, 8.498], [-3.059, -1.109, 9.976], [-6.145, 3.247, 9.972], [-6.138, -5.469, 9.99], [-4.607, 2.172, 9.998], [-4.618, -6.558, 9.989], [-6.191, -1.074, 10.001], [-3.092, -5.454, 10.018], [-4.623, -2.15, 10.046], [-7.695, -2.18, 10.019], [-1.527, -2.189, 10.069], [-4.554, 1.033, 11.423], [-3.076, -0.017, 11.496], [-9.22, -4.369, 11.484], [-7.704, -3.327, 11.481], [-6.206, -4.409, 11.516], [-1.527, 1.038, 11.506], [-6.044, -0.011, 11.555], [-3.139, -4.5, 11.604], [-4.635, -2.899, 12.308], [-1.601, -3.002, 12.416], [-4.789, -6.759, 13.108], [-7.351, -2.712, 13.399], [-6.1, 3.09, 13.512], [-4.195, 1.448, 13.559], [-3.479, -1.104, 13.712], [-2.973, -5.399, 13.76], [-6.086, -0.671, 13.791], [-5.949, -4.871, 13.854], [-8.302, -4.112, 15.269], [-4.852, -2.71, 15.26], [-1.642, -1.357, 15.297], [-4.696, -7.196, 15.419], [-6.756, 0.802, 15.709], [-3.989, 2.488, 15.85], [-3.938, -4.813, 15.945], [-4.242, -0.081, 16.016], [-7.63, -1.537, 16.168], [-6.08, -4.3, 17.388], [-5.963, 2.814, 17.436], [-2.741, -3.046, 17.358], [-5.127, -1.954, 17.653], [-8.487, -3.45, 17.737], [-2.203, -0.546, 17.697], [-6.351, 0.119, 18.065], [-3.55, -5.729, 18.119], [-3.301, 1.629, 18.063], [-2.184, -4.253, 19.645], [-5.384, -5.607, 19.784], [-5.299, 1.598, 19.753], [-7.15, -2.101, 19.606], [-4.148, -7.909, 19.754], [-4.065, -0.597, 19.7], [-4.504, -3.316, 19.692], [-7.724, -4.772, 19.725], [-1.541, -1.926, 19.741], [-6.483, 0.053, 21.335], [-3.373, -5.62, 21.31], [-3.374, 1.544, 21.383], [-5.264, -2.043, 21.694], [-8.359, -3.402, 21.725], [-2.146, -0.596, 21.76], [-2.854, -2.998, 22.228], [-5.984, -4.453, 22.006], [-5.913, 2.775, 22.012], [-7.622, -1.5, 23.443], [-4.311, -7.43, 23.251], [-4.253, -0.323, 23.268], [-6.573, 0.92, 23.661], [-4.04, -5.029, 23.726], [-3.765, 2.36, 23.697], [-1.486, -1.301, 24.248], [-5.164, -2.854, 24.163], [-8.036, -4.22, 24.101]]}}, {"contact_face": "(10-10)", "contact_strains_percent": [0.1, -4.6], "area_angstrom2": 67.0, "formula": "C68Ge23Pd49Si70", "electron_barrier_eV": 0.72, "hole_barrier_eV": 1.5, "interface_energy_J_per_m2": 2.23, "rough_electron_barriers_at_the_semiconductors_upper_and_lower_faces_from_the_field_in_its_middle_eV": [0.63, 0.81], "k_mesh": [4, 4, 1], "largest_force_eV_per_angstrom": 0.081, "relaxation_settled": true, "thickest_mixed_layer_angstrom": 0.0, "contact_atoms": 72, "contact_atoms_over_3.6_angstrom_from_the_semiconductors": 52, "structure_from_the_learned_potential": {"lattice_angstrom": [[-6.157, 4.354, 0.0], [-3.079, -8.707, 0.0], [1.444, -5.152, 38.028]], "species": ["Pd", "Pd", "Pd", "Pd", "Ge", "Ge", "Pd", "Pd", "Ge", "Pd", "Ge", "Pd", "Pd", "Pd", "Ge", "Ge", "Pd", "Pd", "Pd", "Si", "Si", "C", "Si", "Si", "C", "C", "C", "Si", "Si", "Si", "C", "C", "Si", "C", "C", "Si", "Si", "C", "C", "Si", "C", "C", "Si", "C", "Si", "Si", "C", "Si", "Si", "C", "Si", "C", "Si", "C", "Si", "C", "Si", "C", "Si", "C", "Si", "C", "Si", "C", "Si", "C", "Si", "C", "Si", "C", "Si", "C", "Si", "C", "Si", "C", "Si", "C", "Si", "C", "Si", "C", "Si", "C", "Si", "C", "Si", "C", "Si", "C", "Si", "C", "Si", "C", "Si", "C", "Si", "C", "Si", "C", "Si", "C", "Si", "C", "Si", "C", "Si", "C", "Si", "C", "Si", "C", "Si", "C", "Si", "C", "Si", "C", "Si", "C", "Si", "C", "Si", "C", "Si", "C", "Si", "C", "Si", "Si", "Si", "C", "C", "Si", "C", "Si", "C", "C", "C", "C", "Si", "C", "Si", "C", "Si", "Si", "C", "Si", "C", "C", "Si", "Si", "Si", "C", "Si", "C", "Si", "Pd", "Pd", "Pd", "Ge", "Ge", "Pd", "Pd", "Pd", "Pd", "Pd", "Pd", "Ge", "Ge", "Ge", "Pd", "Pd", "Pd", "Pd", "Pd", "Pd", "Ge", "Ge", "Ge", "Pd", "Pd", "Pd", "Pd", "Pd", "Pd", "Pd", "Pd", "Pd", "Ge", "Ge", "Ge", "Pd", "Pd", "Pd", "Ge", "Ge", "Ge", "Pd", "Pd", "Pd", "Pd", "Pd", "Pd", "Ge", "Ge", "Ge", "Pd", "Pd", "Pd"], "cartesian_positions_angstrom": [[-5.177, -6.092, -14.725], [-5.439, 1.299, -14.511], [-7.814, -4.671, -14.464], [-2.259, -4.704, -14.171], [-0.949, 0.414, -14.421], [-4.339, -1.008, -14.261], [-1.97, -1.922, -14.226], [-4.848, -3.374, -14.111], [-7.112, -2.468, -13.713], [-2.993, 0.486, -12.878], [-4.074, -5.232, -12.586], [-6.228, -0.315, -12.381], [-6.395, -5.131, -12.234], [-6.358, 3.648, -12.223], [-1.651, -2.632, -11.83], [-4.835, 1.782, -11.769], [-4.015, -1.865, -11.662], [-2.196, -6.226, -11.511], [-4.667, -7.278, -10.723], [-3.251, -0.12, -10.117], [-6.134, -4.24, -10.063], [-4.538, -3.283, -10.033], [-9.146, -4.338, -10.013], [-6.197, -0.048, -9.978], [-7.678, -3.234, -9.954], [-1.566, -3.347, -9.951], [-4.699, 1.043, -9.922], [-3.076, -4.418, -9.925], [-4.595, -2.208, -8.5], [-1.551, -2.173, -8.492], [-6.168, -5.411, -8.513], [-3.075, -1.088, -8.494], [-4.622, 2.195, -8.479], [-6.175, 3.27, -8.49], [-6.149, -1.139, -8.464], [-4.629, -6.494, -8.465], [-7.692, -2.199, -8.438], [-3.071, -5.466, -8.392], [-1.549, 1.087, -6.949], [-3.085, 0.003, -6.952], [-1.534, -3.261, -6.938], [-4.618, 1.098, -6.937], [-6.152, -0.004, -6.94], [-4.614, -3.266, -6.927], [-3.082, -8.703, -6.936], [-6.155, -4.352, -6.933], [-7.698, -3.278, -6.904], [-3.077, -4.347, -6.899], [-4.618, -2.174, -5.392], [-6.156, -5.446, -5.394], [-4.619, 2.176, -5.391], [-6.158, -1.086, -5.392], [-1.539, -2.176, -5.393], [-3.077, -5.446, -5.375], [-4.619, -6.531, -5.392], [-3.079, -1.084, -5.4], [-7.695, -2.179, -5.381], [-6.16, 3.267, -5.395], [-3.079, 0.0, -3.848], [-4.618, -3.265, -3.848], [-6.157, -4.354, -3.848], [-4.618, 1.088, -3.848], [0.0, 0.0, -3.848], [-1.539, -3.265, -3.848], [-3.079, -4.354, -3.848], [-1.539, 1.088, -3.848], [-6.157, 0.0, -3.848], [-7.696, -3.265, -3.848], [-4.618, -6.531, -2.309], [-3.079, -1.088, -2.309], [-4.618, -2.177, -2.309], [-6.157, -5.442, -2.309], [-7.696, -2.177, -2.309], [-6.157, 3.265, -2.309], [-1.539, -2.177, -2.309], [-3.079, -5.442, -2.309], [-4.618, 2.177, -2.309], [-6.157, -1.088, -2.309], [-3.079, -4.354, -0.77], [-1.539, 1.088, -0.77], [-3.079, 0.0, -0.77], [-4.618, -3.265, -0.77], [-6.157, 0.0, -0.77], [-7.696, -3.265, -0.77], [0.0, 0.0, -0.77], [-1.539, -3.265, -0.77], [-6.157, -4.354, -0.77], [-4.618, 1.088, -0.77], [-1.539, -2.177, 0.77], [-3.079, -5.442, 0.77], [-4.618, -6.531, 0.77], [-3.079, -1.088, 0.77], [-4.618, 2.177, 0.77], [-6.157, -1.088, 0.77], [-7.696, -2.177, 0.77], [-6.157, 3.265, 0.77], [-4.618, -2.177, 0.77], [-6.157, -5.442, 0.77], [0.0, 0.0, 2.309], [-1.539, -3.265, 2.309], [-3.079, -4.354, 2.309], [-1.539, 1.088, 2.309], [-6.157, -4.354, 2.309], [-4.618, 1.088, 2.309], [-6.157, 0.0, 2.309], [-7.696, -3.265, 2.309], [-3.079, 0.0, 2.309], [-4.618, -3.265, 2.309], [-7.696, -2.177, 3.848], [-6.157, 3.265, 3.848], [-1.539, -2.177, 3.848], [-3.079, -5.442, 3.848], [-4.618, -2.177, 3.848], [-6.157, -5.442, 3.848], [-4.618, 2.177, 3.848], [-6.157, -1.088, 3.848], [-4.618, -6.531, 3.848], [-3.079, -1.088, 3.848], [-6.155, -0.0, 5.396], [-7.695, -3.264, 5.39], [0.0, -0.0, 5.382], [-1.539, -3.267, 5.392], [-3.077, -0.003, 5.391], [-4.619, -3.268, 5.383], [-6.161, -4.355, 5.395], [-4.616, 1.088, 5.402], [-3.077, -4.355, 5.388], [-1.54, 1.09, 5.386], [-4.615, -6.52, 6.918], [-4.614, -2.181, 6.917], [-7.693, -2.169, 6.926], [-6.16, 3.26, 6.913], [-3.075, -5.442, 6.923], [-1.539, -2.186, 6.936], [-3.077, -1.087, 6.934], [-4.628, 2.174, 6.95], [-6.148, -1.085, 6.947], [-6.168, -5.45, 6.953], [-4.616, -3.304, 8.422], [-4.622, -7.624, 8.438], [-3.077, -8.705, 8.439], [-7.712, -3.254, 8.464], [-6.17, -4.337, 8.486], [-1.525, -3.299, 8.493], [-3.084, 0.014, 8.486], [-3.072, -4.377, 8.488], [-4.618, 1.085, 8.525], [-6.155, -0.023, 8.515], [-3.098, -1.15, 9.899], [-6.169, 3.262, 9.925], [-1.555, -2.114, 9.954], [-4.58, -2.241, 9.956], [-4.484, -6.58, 9.969], [-3.07, -5.427, 10.022], [-4.673, 2.211, 10.042], [-6.143, -1.159, 10.029], [-7.758, -2.18, 10.038], [-6.071, -5.125, 10.768], [-3.644, -3.921, 11.549], [-8.754, -4.161, 11.575], [-5.914, -0.147, 11.818], [-1.893, 0.723, 11.899], [-6.263, -2.65, 11.908], [-3.477, -1.108, 12.025], [-1.015, -2.399, 12.301], [-4.253, 1.579, 12.36], [-7.834, -0.556, 13.328], [-4.48, -6.119, 13.376], [-5.896, -4.201, 13.681], [-3.003, -2.81, 13.819], [-5.578, 3.17, 13.847], [-8.227, -3.104, 14.123], [-5.181, -1.356, 14.17], [-1.967, -0.166, 14.245], [-6.656, 1.289, 15.302], [-6.625, -6.117, 15.371], [-3.469, -4.616, 15.531], [-7.234, -1.181, 15.739], [-4.246, 0.253, 15.76], [-4.145, -7.037, 15.731], [-6.039, -3.376, 16.021], [-3.081, -1.903, 16.146], [-6.063, 3.896, 16.197], [-5.424, -1.187, 17.76], [-2.4, 0.319, 17.771], [-8.366, -2.528, 17.656], [-1.769, -4.156, 17.795], [-5.02, 1.57, 17.723], [-4.85, -5.729, 17.721], [-4.198, -3.403, 17.802], [-1.157, -1.839, 17.792], [-7.161, -4.839, 17.687], [-6.171, -3.356, 19.438], [-3.092, -1.898, 19.405], [-5.99, 3.965, 19.297], [-7.303, -1.195, 19.752], [-4.315, 0.206, 19.725], [-4.235, -7.077, 19.778], [-3.62, -4.629, 20.101], [-6.642, 1.333, 20.177], [-6.572, -6.076, 19.942], [-5.142, -1.687, 21.453], [-1.731, -0.342, 21.386], [-8.327, -3.055, 21.434], [-5.905, -4.154, 21.811], [-2.712, -2.678, 21.703], [-5.466, 3.193, 21.704], [-4.792, -6.337, 22.204], [-7.718, -0.482, 22.11], [-4.296, 1.032, 22.067]]}, "structure_relaxed_in_r2scan": {"lattice_angstrom": [[-6.157, 4.354, 0.0], [-3.079, -8.707, 0.0], [1.427, -5.138, 38.055]], "species": ["Pd", "Pd", "Pd", "Pd", "Ge", "Ge", "Pd", "Pd", "Ge", "Pd", "Ge", "Pd", "Pd", "Pd", "Ge", "Ge", "Pd", "Pd", "Pd", "Si", "Si", "C", "Si", "Si", "C", "C", "C", "Si", "Si", "Si", "C", "C", "Si", "C", "C", "Si", "Si", "C", "C", "Si", "C", "C", "Si", "C", "Si", "Si", "C", "Si", "Si", "C", "Si", "C", "Si", "C", "Si", "C", "Si", "C", "Si", "C", "Si", "C", "Si", "C", "Si", "C", "Si", "C", "Si", "C", "Si", "C", "Si", "C", "Si", "C", "Si", "C", "Si", "C", "Si", "C", "Si", "C", "Si", "C", "Si", "C", "Si", "C", "Si", "C", "Si", "C", "Si", "C", "Si", "C", "Si", "C", "Si", "C", "Si", "C", "Si", "C", "Si", "C", "Si", "C", "Si", "C", "Si", "C", "Si", "C", "Si", "C", "Si", "C", "Si", "C", "Si", "C", "Si", "C", "Si", "C", "Si", "Si", "Si", "C", "C", "Si", "C", "Si", "C", "C", "C", "C", "Si", "C", "Si", "C", "Si", "Si", "C", "Si", "C", "C", "Si", "Si", "Si", "C", "Si", "C", "Si", "Pd", "Pd", "Pd", "Ge", "Ge", "Pd", "Pd", "Pd", "Pd", "Pd", "Pd", "Ge", "Ge", "Ge", "Pd", "Pd", "Pd", "Pd", "Pd", "Pd", "Ge", "Ge", "Ge", "Pd", "Pd", "Pd", "Pd", "Pd", "Pd", "Pd", "Pd", "Pd", "Ge", "Ge", "Ge", "Pd", "Pd", "Pd", "Ge", "Ge", "Ge", "Pd", "Pd", "Pd", "Pd", "Pd", "Pd", "Ge", "Ge", "Ge", "Pd", "Pd", "Pd"], "cartesian_positions_angstrom": [[-5.158, -6.066, -14.734], [-5.436, 1.316, -14.549], [-7.8, -4.662, -14.492], [-2.265, -4.774, -14.203], [-0.956, 0.408, -14.446], [-4.343, -1.004, -14.246], [-1.993, -1.949, -14.173], [-4.822, -3.382, -14.132], [-7.077, -2.485, -13.677], [-3.027, 0.539, -12.899], [-4.017, -5.088, -12.52], [-6.202, -0.279, -12.426], [-6.357, -5.118, -12.257], [-6.317, 3.697, -12.246], [-1.65, -2.547, -11.768], [-4.815, 1.815, -11.71], [-4.032, -1.857, -11.663], [-2.162, -6.236, -11.533], [-4.669, -7.289, -10.731], [-3.262, -0.132, -10.12], [-6.142, -4.247, -10.052], [-4.548, -3.294, -10.012], [-9.155, -4.34, -10.003], [-6.194, -0.068, -10.004], [-7.69, -3.243, -9.935], [-1.56, -3.349, -9.954], [-4.706, 1.035, -9.898], [-3.077, -4.418, -9.936], [-4.601, -2.209, -8.495], [-1.555, -2.178, -8.478], [-6.173, -5.423, -8.514], [-3.079, -1.09, -8.488], [-4.629, 2.187, -8.462], [-6.18, 3.264, -8.487], [-6.152, -1.139, -8.465], [-4.629, -6.511, -8.473], [-7.696, -2.19, -8.436], [-3.074, -5.469, -8.398], [-1.55, 1.087, -6.943], [-3.084, 0.001, -6.947], [-1.538, -3.268, -6.933], [-4.62, 1.093, -6.924], [-6.152, -0.004, -6.943], [-4.617, -3.27, -6.922], [-3.086, -8.705, -6.934], [-6.16, -4.349, -6.936], [-7.701, -3.277, -6.902], [-3.081, -4.352, -6.901], [-4.62, -2.176, -5.392], [-6.157, -5.445, -5.394], [-4.619, 2.176, -5.389], [-6.159, -1.088, -5.392], [-1.54, -2.177, -5.393], [-3.079, -5.446, -5.373], [-4.621, -6.531, -5.393], [-3.08, -1.087, -5.396], [-7.697, -2.179, -5.381], [-6.161, 3.264, -5.392], [-3.079, 0.0, -3.848], [-4.618, -3.265, -3.848], [-6.157, -4.354, -3.848], [-4.618, 1.088, -3.848], [0.0, 0.0, -3.848], [-1.539, -3.265, -3.848], [-3.079, -4.354, -3.848], [-1.539, 1.088, -3.848], [-6.157, 0.0, -3.848], [-7.696, -3.265, -3.848], [-4.618, -6.531, -2.309], [-3.079, -1.088, -2.309], [-4.618, -2.177, -2.309], [-6.157, -5.442, -2.309], [-7.696, -2.177, -2.309], [-6.157, 3.265, -2.309], [-1.539, -2.177, -2.309], [-3.079, -5.442, -2.309], [-4.618, 2.177, -2.309], [-6.157, -1.088, -2.309], [-3.079, -4.354, -0.77], [-1.539, 1.088, -0.77], [-3.079, 0.0, -0.77], [-4.618, -3.265, -0.77], [-6.157, 0.0, -0.77], [-7.696, -3.265, -0.77], [0.0, 0.0, -0.77], [-1.539, -3.265, -0.77], [-6.157, -4.354, -0.77], [-4.618, 1.088, -0.77], [-1.539, -2.177, 0.77], [-3.079, -5.442, 0.77], [-4.618, -6.531, 0.77], [-3.079, -1.088, 0.77], [-4.618, 2.177, 0.77], [-6.157, -1.088, 0.77], [-7.696, -2.177, 0.77], [-6.157, 3.265, 0.77], [-4.618, -2.177, 0.77], [-6.157, -5.442, 0.77], [0.0, 0.0, 2.309], [-1.539, -3.265, 2.309], [-3.079, -4.354, 2.309], [-1.539, 1.088, 2.309], [-6.157, -4.354, 2.309], [-4.618, 1.088, 2.309], [-6.157, 0.0, 2.309], [-7.696, -3.265, 2.309], [-3.079, 0.0, 2.309], [-4.618, -3.265, 2.309], [-7.696, -2.177, 3.848], [-6.157, 3.265, 3.848], [-1.539, -2.177, 3.848], [-3.079, -5.442, 3.848], [-4.618, -2.177, 3.848], [-6.157, -5.442, 3.848], [-4.618, 2.177, 3.848], [-6.157, -1.088, 3.848], [-4.618, -6.531, 3.848], [-3.079, -1.088, 3.848], [-6.156, -0.002, 5.397], [-7.696, -3.266, 5.388], [-0.002, -0.0, 5.383], [-1.54, -3.268, 5.394], [-3.078, -0.003, 5.389], [-4.622, -3.27, 5.379], [-6.162, -4.356, 5.394], [-4.618, 1.086, 5.403], [-3.08, -4.354, 5.385], [-1.542, 1.089, 5.384], [-4.618, -6.521, 6.912], [-4.616, -2.182, 6.913], [-7.698, -2.169, 6.923], [-6.163, 3.26, 6.917], [-3.077, -5.442, 6.914], [-1.54, -2.184, 6.94], [-3.079, -1.091, 6.927], [-4.63, 2.172, 6.951], [-6.15, -1.092, 6.943], [-6.172, -5.452, 6.946], [-4.624, -3.306, 8.414], [-4.624, -7.624, 8.43], [-3.08, -8.695, 8.441], [-7.715, -3.25, 8.462], [-6.176, -4.338, 8.477], [-1.529, -3.307, 8.49], [-3.086, 0.007, 8.474], [-3.08, -4.377, 8.479], [-4.621, 1.077, 8.531], [-6.16, -0.032, 8.511], [-3.094, -1.167, 9.87], [-6.171, 3.248, 9.911], [-1.562, -2.13, 9.954], [-4.58, -2.254, 9.959], [-4.484, -6.588, 9.963], [-3.079, -5.426, 10.005], [-4.677, 2.21, 10.046], [-6.146, -1.159, 10.032], [-7.767, -2.19, 10.048], [-6.061, -5.127, 10.736], [-3.64, -3.92, 11.559], [-8.756, -4.193, 11.583], [-5.895, -0.148, 11.812], [-1.904, 0.715, 11.862], [-6.283, -2.657, 11.922], [-3.468, -1.121, 11.997], [-0.969, -2.372, 12.28], [-4.25, 1.602, 12.394], [-7.841, -0.514, 13.304], [-4.517, -6.129, 13.374], [-5.828, -4.149, 13.71], [-3.002, -2.782, 13.814], [-5.593, 3.201, 13.884], [-8.214, -3.08, 14.127], [-5.158, -1.309, 14.177], [-1.957, -0.168, 14.204], [-6.572, 1.269, 15.315], [-6.665, -6.082, 15.337], [-3.485, -4.592, 15.493], [-7.247, -1.185, 15.706], [-4.165, 0.259, 15.804], [-4.157, -7.03, 15.713], [-6.017, -3.341, 16.04], [-3.018, -1.896, 16.151], [-6.128, 3.895, 16.222], [-5.402, -1.193, 17.794], [-2.399, 0.29, 17.856], [-8.336, -2.541, 17.627], [-1.761, -4.195, 17.775], [-4.994, 1.567, 17.734], [-4.846, -5.771, 17.7], [-4.176, -3.435, 17.793], [-1.152, -1.871, 17.856], [-7.154, -4.832, 17.672], [-6.15, -3.358, 19.45], [-3.112, -1.918, 19.435], [-5.981, 3.985, 19.298], [-7.308, -1.209, 19.768], [-4.307, 0.204, 19.726], [-4.254, -7.074, 19.796], [-3.598, -4.646, 20.081], [-6.647, 1.325, 20.167], [-6.573, -6.048, 19.948], [-5.189, -1.669, 21.462], [-1.723, -0.32, 21.392], [-8.315, -3.038, 21.436], [-5.927, -4.135, 21.858], [-2.721, -2.661, 21.722], [-5.473, 3.198, 21.706], [-4.783, -6.312, 22.212], [-7.732, -0.454, 22.134], [-4.315, 1.024, 22.041]]}}], "notes_on_the_results": {"notes": ["the search could add or remove atoms at the chemical potentials given, as if from a reservoir, and the interface energy includes what that gained; had the two crystals been their only source, with pure elements left over, the same cells would give 2.37 J/m², or less if those elements reacted in turn"]}, "run_times": ["structure search with the learned potential PET-MAD, 2 runs (210 to 219 atoms): 718 to 761 s each on 16 vCPUs (Intel Xeon).", "r²SCAN relaxation in our DFT code, 2 runs (210 to 219 atoms): 209 to 278 s each on 16 vCPUs (Intel Xeon).", "r²SCAN single point in our DFT code (219 atoms): 2,056 s on 16 vCPUs (Intel Xeon).", "r²SCAN single point in our DFT code (210 atoms): 369 s on 16 vCPUs (Intel Xeon)."]}